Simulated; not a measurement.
{"formula": "Gd4Al4O11", "space_group": "P1", "property": "spontaneous polarisation and its reversal", "method": {"name": "r²SCAN, by the Berry phase along a path from a relaxed non-polar structure, at 0 K", "program": "The DFT code, with our own scripts for that structure, the path, the branch and the barrier", "known_error": "In our tests on 22 ferroelectric phases, the polarisation at 0 K was typically 28% from the one measured at finite temperature and usually too high, by half or more in all five with barriers under 5 meV per atom. At worst it was 6.6 times the measured one in SrBi₂Ta₂O₉ and 3.5 times in Sn₂P₂S₆, or 1.9 and 2.3 times other published values, which we took up only after seeing those misses. No measurement tests the barrier or the field."}, "notes": ["The polarisation is the change from the reference, a non-polar structure halfway to the reversed crystal, on the one branch that the Berry phase follows over 7 points of a path from there to the crystal, which are interpolated and not relaxed. It is the charge that this route carries, and one that moves other atoms, or turns whole molecules, can give another size or the opposite sign.", "The components add as vectors along the cell's oblique axes, and so aren't projections.", "The reference was relaxed with its symmetry held, and is given with its own axes, origin and order of sites.", "The reference is the top of the path. Another route could be easier.", "The search went on to far references, which take a large shear, or a shift of over 1.2 Å for some atom or 0.56 Å as a root mean square.", "Of four far references that were found, DFT was given only the two that a learned potential, PET-OMat, chose after relaxing each itself. No value here is the potential's.", "References were sought only in the cell of the crystal's magnetic order. An antipolar order that needs a larger cell wasn't tried, and could lie far lower, even below the crystal.", "The remaining notes are on the crystal's structure and ground state.", "The gap in r²SCAN is typically 20 to 30% too narrow, by our tests.", "r²SCAN can choose the wrong magnetic order, or give one to a crystal that really has none."], "caution": "Some of these results are doubtful; see the notes after them.", "values": {"spontaneous_polarisation_μC_per_cm2": 1.2, "switching_barrier_upper_bound_meV_per_atom": 48.4, "polar_well_depth_upper_bound_meV_per_atom": 48.4, "ideal_switching_field_upper_bound_MV_per_cm": 1964, "its_components_along_the_axes_μC_per_cm2": {"a": 0.4, "b": -0.8, "c": 0.8}, "quanta_between_branches_μC_per_cm2": {"a": 40.8, "b": 41.0, "c": 57.8}, "shifts_along_the_polarisation_Å": {"Gd1": 0.09, "Gd2": -0.12, "Gd3": -0.15, "Gd4": 0.11, "Al1": -0.02, "Al2": -0.02, "Al3": -0.01, "Al4": -0.02, "O1": 0.01, "O2": 0.0, "O3": -0.37, "O4": 0.12, "O5": -0.14, "O6": 0.19, "O7": 0.23, "O8": -0.16, "O9": 0.32, "O10": -0.04, "O11": -0.17}, "reference_band_gap_eV": 0.69, "reference_energy_above_the_crystal_meV_per_atom": 48.4, "reference_structure": {"space_group": "Cmmm", "cell": {"a": 7.344, "b": 7.446, "c": 7.402}, "sites": [["Gd", "8n", 0, 0.2438, 0.25], ["Al", "4g", 0.2502, 0, 0], ["Al", "4h", 0.2503, 0, 0.5], ["O", "2a", 0, 0, 0], ["O", "2b", 0.5, 0, 0], ["O", "2c", 0.5, 0, 0.5], ["O", "4e", 0.25, 0.25, 0], ["O", "4f", 0.25, 0.25, 0.5], ["O", "8o", 0.2387, 0, 0.2522]]}}, "structure": {"cell": {"a": 5.252, "b": 5.275, "c": 7.44, "alpha": 89.93, "beta": 89.93, "gamma": 89.73}, "sites": [["Gd", "1a", 0, 0, 0], ["Gd", "1a", 0.015, 0.069, 0.5011], ["Gd", "1a", 0.4961, 0.5654, 0.504], ["Gd", "1a", 0.5143, 0.4984, 0.0021], ["Al", "1a", 0.0066, 0.5342, 0.2513], ["Al", "1a", 0.0064, 0.5327, 0.7512], ["Al", "1a", 0.5073, 0.0323, 0.7516], ["Al", "1a", 0.5073, 0.0334, 0.252], ["O", "1a", 0.0799, 0.5454, 0.0004], ["O", "1a", 0.2251, 0.8164, 0.2892], ["O", "1a", 0.2276, 0.8134, 0.7127], ["O", "1a", 0.2897, 0.3172, 0.2912], ["O", "1a", 0.4335, 0.0496, 0.0005], ["O", "1a", 0.5758, 0.0242, 0.5026], ["O", "1a", 0.7264, 0.7527, 0.7901], ["O", "1a", 0.7247, 0.7513, 0.2121], ["O", "1a", 0.7851, 0.2536, 0.7883], ["O", "1a", 0.7903, 0.2501, 0.2127], ["O", "1a", 0.9352, 0.5206, 0.5016]], "relaxed_in": "r²SCAN", "starting_structure": "a calculated one from the Open Quantum Materials Database"}, "ground_state": {"method": "r²SCAN", "program": "dft", "energy_above_hull_meV_per_atom": 76, "magnetic_order": "antiferromagnetic", "kind_of_order_is_decided_in_this_method": false}, "notes_on_the_results": {"notes": ["Those differ slightly, which adds to the error of any difference between the runs, and can by itself fail a check.", "The shifts of the crystal's sites run from the reference to the crystal, and are measured from the mean of the O atoms. The largest shift in any direction is 0.45 Å, of O.", "The ideal field comes from the path's steepest slope of the energy against the polarisation, with the whole crystal turning over at once. That is 3.3 times the path's mean slope, against 1.5 in a simple double well. Much of it may therefore arise because the points between the ends aren't relaxed. Real crystals switch at far lower fields, by moving the walls between domains, if they don't break down first.", "The path has a gap at every point that was calculated.", "A far one, in space group C2/m, lies 232 meV per atom above the crystal. It gives no polarisation, since it came out with no gap, or one under 0.15 eV, which in a magnet may be a failing of the calculation.", "A far one, in space group C2/m, lies 303 meV per atom above the crystal. It gives no polarisation, since it came out with no gap, or one under 0.15 eV, which in a magnet may be a failing of the calculation.", "The remaining notes are on the crystal's structure and ground state.", "The magnetic order is undecided, since the lowest states are too close to rank with confidence."]}, "run_times": {"this_property": ["r²SCAN relaxation, 8 runs (38 atoms, spin-polarised): from 37 s (30 k-points, 7 steps) to 3.2 min (96 k-points, 8 steps) on 16 vCPUs, summing to 12 min.", "r²SCAN single point with band energies, 2 runs (38 atoms, 100 k-points, spin-polarised): 54 s (bands at 23 k-points) and 2.0 min (bands at 105 k-points) on 16 vCPUs (Intel Xeon).", "r²SCAN single point with Berry-phase polarisation (38 atoms, 50 k-points, spin-polarised): 2.5 min on 16 vCPUs (Intel Xeon).", "r²SCAN single point with Berry-phase polarisation, 6 runs (38 atoms, 50 k-points, spin-polarised): 29 to 67 s each on 16 vCPUs, summing to 4.2 min.", "The learned potential PET-OMat, screening of polarisation-switching paths (38 atoms, 4 paths): 51 s on 4 vCPUs (AMD EPYC).", "r²SCAN single point (38 atoms, 216 k-points, spin-polarised): 2.8 min on 16 vCPUs (Intel Xeon).", "Together these used 6.6 vCPU-hours."]}}